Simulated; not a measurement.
{"formula": "Na2S", "space_group": "Fm-3m", "property": "relaxed structure and ground state", "method": {"name": "PBE", "program": "VASP 6.6.1", "in_general": "The crystal is relaxed with density functional theory in VASP, a plane-wave PAW code, using PBE, a GGA functional, with spin. DFT starts from a learned potential's guess (PET-MAD or PET-OMat) where that lies near the starting structure, and from the starting structure too where the guess goes far. A few collinear magnetic orders are tried wherever a moment survives, and the relaxation keeps the starting symmetry unless such an order lowers it. All this is at 0 K, for perfectly ordered crystals, without zero-point energy, spin–orbit coupling, a Hubbard U or long-range dispersion forces. VASP gives the energies, forces and stresses, and our own optimiser moves the atoms and the cell, with the stress corrected for the finite cutoff."}, "structure": {"cell": {"a": 6.571}, "sites": [["Na", "8c", 0.25, 0.25, 0.25], ["S", "4a", 0, 0, 0]], "relaxed_in": "PBE", "starting_structure": "a measured one from the Crystallography Open Database", "before_relaxation": {"space_group": "Fm-3m", "cell": {"a": 6.547}, "sites": [["Na", "8c", 0.25, 0.25, 0.25], ["S", "4a", 0, 0, 0]]}}, "values": {"volume_Å3_per_atom": 23.64, "density_g_per_cm3": 1.83, "formation_energy_eV_per_atom": -1.08, "band_gap_eV": 2.44, "least_direct_gap_eV": 2.44, "magnetic_order": "none"}, "measured": ["Measured at an unlisted temperature: a = 6.547 Å (Bonneau et al., Inorganic Chemistry 31, 2127, 1992; COD 4344366). The relaxed volume is 1.1% larger."], "notes_on_the_results": {"notes": ["Relaxed Na₂S: space group Fm-3m, 3 atoms in the primitive cell, 23.64 Å³ per atom, 1.83 g/cm³", "Neighbours: Na has 4 S at 2.85 Å [NaS₄ tetrahedron]. S has 8 Na at 2.85 Å [SNa₈ cube]. The shortest Na–Na distance is 3.29 Å.", "Formation energy: −1.080 eV per atom, from bcc Na (space group Im-3m) and orthorhombic S₈ (space group Fddd).", "Magnetism: no moments survive from a start with parallel spins.", "Band gap (PBE): 2.44 eV, direct, at Γ."]}, "run_times": {"this_calculation": ["VASP, PBE single point, 2 runs (3 atoms): 7 s (4×4×4 k-mesh, spin-polarised, light settings) and 8 s (7×7×7 k-mesh) on 16 vCPUs (AMD EPYC).", "The learned potential PET-OMat, finite-difference Hessian to precondition DFT's relaxation (3 atoms): 13 s on 4 vCPUs (AMD EPYC).", "VASP, PBE relaxation (3 atoms, 4×4×4 k-mesh, 3 steps): 11 s on 16 vCPUs (AMD EPYC).", "VASP, PBE single point with band energies (3 atoms, 5×5×5 k-mesh, bands at 56 k-points): 11 s on 16 vCPUs (AMD EPYC).", "Together these used 11 vCPU-minutes."]}}